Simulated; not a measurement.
{"series": "on amorphous SiO₂ with 4.1 OH per nm²: SiMe₃(OEt) binds at O–H and loses L as HL", "what_changes": "which ligand L reacts", "about": "These values are gathered from the members' own records, and the series may have further members that aren't given here. A pair of members is compared in the methods that have both. The methods disagree on it if two put it in opposite orders, each by more than any stated margin, and it's otherwise too close to tell if one is within that margin. Signs are counted likewise. A percentage is null where the mean size is within the margin. Agreement between methods doesn't show that they're right.", "quantities": [{"quantity": "the largest rise on the whole way from the reactants to the products, any desorption included, in eV", "methods_and_checks": ["Plane-wave PAW DFT on slabs in the DFT code, with no zero-point terms. A learned potential proposed the structures, r²SCAN+rVV10 converged them, and any other method is a single point on those. This sort of step missed our check against measurements. Against 4 measured apparent activation energies, of silanes with silica's OH and of water with Al–CH₃, with zero-point terms added, r²SCAN+rVV10 was off by 0.27 eV on average (31% of their mean size), and too low in 2. On the same structures the error was 0.26 eV (30%) in HSE06-D3(BJ), 0.28 eV (33%) in rev-vdW-DF2, 0.48 eV (56%) in RPBE. Of 5 differences over 0.3 eV between those cases, r²SCAN+rVV10 had the right sign in 3, and was off by 0.45 eV (55%) on average. One reference was measured in supercritical CO₂, and one is our slope through two measured rates. No barrier of a metal precursor, or on a nitride, was checked. As a rough test of energies, one molecule's ligand exchanges in r²SCAN+rVV10 released this share of a whole cycle's measured heat, which includes the film's condensation: 72% for Al₂O₃. RPBE has no dispersion term, so can put a state that dispersion binds, as it does a large adsorbed molecule, far too high. The methods' agreement is therefore also counted without it. A value “on a cluster” is a hybrid's on the slab, corrected to the named method on a cluster that is cut from it, and so isn't independent of that hybrid's."], "members": [{"member": "Me", "note": "Its own record lists a doubt. One of its bonds parts where no saddle was located, so its value may be too low. It lies at whichever site of one amorphous patch its own search chose, so a difference from another member can be that of their sites.", "r²SCAN+rVV10": 1.73, "CCSD(T) on a cluster": 2.0, "HSE06-D3(BJ)": 1.81, "rev-vdW-DF2": 1.66, "RPBE": 1.78, "ωB97M-V": 1.89}, {"member": "OEt", "note": "It lies at whichever site of one amorphous patch its own search chose, so a difference from another member can be that of their sites.", "r²SCAN+rVV10": 1.31, "CCSD(T) on a cluster": 1.32, "HSE06-D3(BJ)": 1.36, "rev-vdW-DF2": 1.33, "RPBE": 1.69, "ωB97M-V": 1.27}], "agreement": {"margin": 0.03, "all methods but CCSD(T) on a cluster and RPBE": {"on_each_member's_sign": {"agree": 2, "disagree": 0}, "on_each_pair's_order": {"agree": 1, "disagree": 0}}, "all methods": {"on_each_member's_sign": {"agree": 2, "disagree": 0}, "on_each_pair's_order": {"agree": 1, "disagree": 0}}, "HSE06-D3(BJ) against r²SCAN+rVV10": {"on_each_member's_sign": {"agree": 2, "disagree": 0}, "on_each_pair's_order": {"agree": 1, "disagree": 0}, "mean_difference": 0.065, "mean_absolute_difference_as_percent_of_the_mean_size": 4.3, "mean_absolute_difference_in_changes_between_members_as_percent_of_their_mean_size": 7.1}, "rev-vdW-DF2 against r²SCAN+rVV10": {"on_each_member's_sign": {"agree": 2, "disagree": 0}, "on_each_pair's_order": {"agree": 1, "disagree": 0}, "mean_difference": -0.025, "mean_absolute_difference_as_percent_of_the_mean_size": 3.0, "mean_absolute_difference_in_changes_between_members_as_percent_of_their_mean_size": 21.4}, "ωB97M-V against r²SCAN+rVV10": {"on_each_member's_sign": {"agree": 2, "disagree": 0}, "on_each_pair's_order": {"agree": 1, "disagree": 0}, "mean_difference": 0.06, "mean_absolute_difference_as_percent_of_the_mean_size": 6.6, "mean_absolute_difference_in_changes_between_members_as_percent_of_their_mean_size": 47.6}, "CCSD(T) on a cluster against r²SCAN+rVV10": {"on_each_member's_sign": {"agree": 2, "disagree": 0}, "on_each_pair's_order": {"agree": 1, "disagree": 0}, "mean_difference": 0.14, "mean_absolute_difference_as_percent_of_the_mean_size": 9.2, "mean_absolute_difference_in_changes_between_members_as_percent_of_their_mean_size": 61.9}, "RPBE against r²SCAN+rVV10": {"on_each_member's_sign": {"agree": 2, "disagree": 0}, "on_each_pair's_order": {"agree": 1, "disagree": 0}, "mean_difference": 0.215, "mean_absolute_difference_as_percent_of_the_mean_size": 14.1, "mean_absolute_difference_in_changes_between_members_as_percent_of_their_mean_size": 78.6}}}, {"quantity": "the adsorption energy, in eV", "methods_and_checks": ["Plane-wave PAW DFT on slabs in the DFT code, with no zero-point terms. A learned potential proposed the structures, r²SCAN+rVV10 converged them, and any other method is a single point on those. This sort of step missed our check against measurements. Against 4 measured apparent activation energies, of silanes with silica's OH and of water with Al–CH₃, with zero-point terms added, r²SCAN+rVV10 was off by 0.27 eV on average (31% of their mean size), and too low in 2. On the same structures the error was 0.26 eV (30%) in HSE06-D3(BJ), 0.28 eV (33%) in rev-vdW-DF2, 0.48 eV (56%) in RPBE. Of 5 differences over 0.3 eV between those cases, r²SCAN+rVV10 had the right sign in 3, and was off by 0.45 eV (55%) on average. One reference was measured in supercritical CO₂, and one is our slope through two measured rates. No barrier of a metal precursor, or on a nitride, was checked. As a rough test of energies, one molecule's ligand exchanges in r²SCAN+rVV10 released this share of a whole cycle's measured heat, which includes the film's condensation: 72% for Al₂O₃. RPBE has no dispersion term, so can put a state that dispersion binds, as it does a large adsorbed molecule, far too high. The methods' agreement is therefore also counted without it. A value “on a cluster” is a hybrid's on the slab, corrected to the named method on a cluster that is cut from it, and so isn't independent of that hybrid's."], "members": [{"member": "Me", "note": "Its own record lists a doubt. It lies at whichever site of one amorphous patch its own search chose, so a difference from another member can be that of their sites.", "r²SCAN+rVV10": -1.06, "CCSD(T) on a cluster": -1.1, "HSE06-D3(BJ)": -1.16, "rev-vdW-DF2": -1.04, "RPBE": 0.1, "ωB97M-V": -1.1}, {"member": "OEt", "note": "It lies at whichever site of one amorphous patch its own search chose, so a difference from another member can be that of their sites.", "r²SCAN+rVV10": -1.04, "CCSD(T) on a cluster": -1.03, "HSE06-D3(BJ)": -1.09, "rev-vdW-DF2": -1.01, "RPBE": -0.14, "ωB97M-V": -1.04}], "agreement": {"margin": 0.03, "all methods but CCSD(T) on a cluster and RPBE": {"on_each_member's_sign": {"agree": 2, "disagree": 0}, "on_each_pair's_order": {"agree": 0, "disagree": 0, "too_close_to_tell": 1}}, "all methods": {"on_each_member's_sign": {"agree": 1, "disagree": 1}, "on_each_pair's_order": {"agree": 0, "disagree": 1}}, "HSE06-D3(BJ) against r²SCAN+rVV10": {"on_each_member's_sign": {"agree": 2, "disagree": 0}, "on_each_pair's_order": {"agree": 0, "disagree": 0, "too_close_to_tell": 1}, "mean_difference": -0.075, "mean_absolute_difference_as_percent_of_the_mean_size": 7.1, "mean_absolute_difference_in_changes_between_members_as_percent_of_their_mean_size": null}, "rev-vdW-DF2 against r²SCAN+rVV10": {"on_each_member's_sign": {"agree": 2, "disagree": 0}, "on_each_pair's_order": {"agree": 0, "disagree": 0, "too_close_to_tell": 1}, "mean_difference": 0.025, "mean_absolute_difference_as_percent_of_the_mean_size": 2.4, "mean_absolute_difference_in_changes_between_members_as_percent_of_their_mean_size": null}, "ωB97M-V against r²SCAN+rVV10": {"on_each_member's_sign": {"agree": 2, "disagree": 0}, "on_each_pair's_order": {"agree": 0, "disagree": 0, "too_close_to_tell": 1}, "mean_difference": -0.02, "mean_absolute_difference_as_percent_of_the_mean_size": 1.9, "mean_absolute_difference_in_changes_between_members_as_percent_of_their_mean_size": null}, "CCSD(T) on a cluster against r²SCAN+rVV10": {"on_each_member's_sign": {"agree": 2, "disagree": 0}, "on_each_pair's_order": {"agree": 0, "disagree": 0, "too_close_to_tell": 1}, "mean_difference": -0.015, "mean_absolute_difference_as_percent_of_the_mean_size": 2.4, "mean_absolute_difference_in_changes_between_members_as_percent_of_their_mean_size": null}, "RPBE against r²SCAN+rVV10": {"on_each_member's_sign": {"agree": 1, "disagree": 1}, "on_each_pair's_order": {"agree": 0, "disagree": 0, "too_close_to_tell": 1}, "mean_difference": 1.03, "mean_absolute_difference_as_percent_of_the_mean_size": 98.1, "mean_absolute_difference_in_changes_between_members_as_percent_of_their_mean_size": null}}}, {"quantity": "the reaction energy, in eV", "methods_and_checks": ["Plane-wave PAW DFT on slabs in the DFT code, with no zero-point terms. A learned potential proposed the structures, r²SCAN+rVV10 converged them, and any other method is a single point on those. This sort of step missed our check against measurements. Against 4 measured apparent activation energies, of silanes with silica's OH and of water with Al–CH₃, with zero-point terms added, r²SCAN+rVV10 was off by 0.27 eV on average (31% of their mean size), and too low in 2. On the same structures the error was 0.26 eV (30%) in HSE06-D3(BJ), 0.28 eV (33%) in rev-vdW-DF2, 0.48 eV (56%) in RPBE. Of 5 differences over 0.3 eV between those cases, r²SCAN+rVV10 had the right sign in 3, and was off by 0.45 eV (55%) on average. One reference was measured in supercritical CO₂, and one is our slope through two measured rates. No barrier of a metal precursor, or on a nitride, was checked. As a rough test of energies, one molecule's ligand exchanges in r²SCAN+rVV10 released this share of a whole cycle's measured heat, which includes the film's condensation: 72% for Al₂O₃. RPBE has no dispersion term, so can put a state that dispersion binds, as it does a large adsorbed molecule, far too high. The methods' agreement is therefore also counted without it. A value “on a cluster” is a hybrid's on the slab, corrected to the named method on a cluster that is cut from it, and so isn't independent of that hybrid's."], "members": [{"member": "Me", "note": "Its own record lists a doubt. It lies at whichever site of one amorphous patch its own search chose, so a difference from another member can be that of their sites.", "r²SCAN+rVV10": -2.19, "HSE06-D3(BJ)": -2.2, "rev-vdW-DF2": -2.09, "RPBE": -1.33, "ωB97M-V": -2.19}, {"member": "OEt", "note": "It lies at whichever site of one amorphous patch its own search chose, so a difference from another member can be that of their sites.", "r²SCAN+rVV10": -0.46, "CCSD(T) on a cluster": -0.5, "HSE06-D3(BJ)": -0.56, "rev-vdW-DF2": -0.43, "RPBE": -0.06, "ωB97M-V": -0.49}], "agreement": {"margin": 0.03, "all methods but RPBE and CCSD(T) on a cluster": {"on_each_member's_sign": {"agree": 2, "disagree": 0}, "on_each_pair's_order": {"agree": 1, "disagree": 0}}, "all methods": {"on_each_member's_sign": {"agree": 2, "disagree": 0}, "on_each_pair's_order": {"agree": 1, "disagree": 0}}, "HSE06-D3(BJ) against r²SCAN+rVV10": {"on_each_member's_sign": {"agree": 2, "disagree": 0}, "on_each_pair's_order": {"agree": 1, "disagree": 0}, "mean_difference": -0.055, "mean_absolute_difference_as_percent_of_the_mean_size": 4.2, "mean_absolute_difference_in_changes_between_members_as_percent_of_their_mean_size": 5.2}, "rev-vdW-DF2 against r²SCAN+rVV10": {"on_each_member's_sign": {"agree": 2, "disagree": 0}, "on_each_pair's_order": {"agree": 1, "disagree": 0}, "mean_difference": 0.065, "mean_absolute_difference_as_percent_of_the_mean_size": 4.9, "mean_absolute_difference_in_changes_between_members_as_percent_of_their_mean_size": 4.0}, "ωB97M-V against r²SCAN+rVV10": {"on_each_member's_sign": {"agree": 2, "disagree": 0}, "on_each_pair's_order": {"agree": 1, "disagree": 0}, "mean_difference": -0.015, "mean_absolute_difference_as_percent_of_the_mean_size": 1.1, "mean_absolute_difference_in_changes_between_members_as_percent_of_their_mean_size": 1.7}, "RPBE against r²SCAN+rVV10": {"on_each_member's_sign": {"agree": 2, "disagree": 0}, "on_each_pair's_order": {"agree": 1, "disagree": 0}, "mean_difference": 0.63, "mean_absolute_difference_as_percent_of_the_mean_size": 47.5, "mean_absolute_difference_in_changes_between_members_as_percent_of_their_mean_size": 26.6}}}]}